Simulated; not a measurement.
{"formula": "RbGe3NbO9", "space_group": "P-6c2", "property": "elastic stiffness", "method": {"name": "r²SCAN, from the stresses under strains of about 1% with the atoms relaxed, at 0 K", "program": "dft", "known_error": "In our tests of r²SCAN on semiconductors and insulators without moments, the bulk modulus was typically 6% from the measured one (167 crystals), and the shear modulus 4%, mostly too high (57)."}, "notes": ["The constants are the independent ones, in Voigt's notation, with x along a and y in the plane of a and b.", "The first three moduli are a polycrystal's, as Hill's means of Reuss's and Voigt's bounds, and they give the sound speeds and the Debye temperature. The hydrostatic bulk modulus is a single crystal's, in the limit of zero pressure. The minimum conductivity is Cahill's estimate of what vibrations alone would carry in the same solid fully disordered, at high temperature, and isn't the crystal's.", "An elastically stable crystal can still have unstable vibrations.", "The remaining notes are on the crystal's structure and ground state.", "In a wide-gap oxide of Ti, V, Nb, Ta, Mo or W, the gap in r²SCAN is typically 0 to 15% below the measured edge of absorption, by our tests."], "structure": {"cell": {"a": 7.072, "c": 10.218}, "sites": [["Rb", "2a", 0, 0, 0], ["Ge", "6k", 0.4539, 0.0442, 0.25], ["Nb", "2c", "1/3", "2/3", 0], ["O", "6k", 0.4031, 0.2641, 0.25], ["O", "12l", 0.1059, 0.4359, 0.1105]], "relaxed_in": "r²SCAN", "starting_structure": "a measured one from the Crystallography Open Database"}, "values": {"bulk_modulus_GPa": 70.0, "shear_modulus_GPa": 37.9, "young_modulus_GPa": 96.3, "poisson_ratio": 0.27, "elastically_stable": true, "elastic_constants_GPa": {"C11": 114, "C12": 25.8, "C13": 52.4, "C33": 163, "C44": 31.2}, "density_g_per_cm3": 4.05, "hydrostatic_bulk_modulus_GPa": 67.5, "bulk_modulus_bounds_GPa": [67.5, 72.5], "shear_modulus_bounds_GPa": [37.1, 38.7], "universal_anisotropy_index": 0.28, "bulk_over_shear_modulus": 1.85, "young_moduli_along_x_y_z_GPa": [96.3, 96.3, 124], "linear_compressibilities_along_x_y_z_per_TPa": [6.39, 6.39, 2.02], "longitudinal_sound_speed_km_per_s": 5.45, "transverse_sound_speed_km_per_s": 3.06, "mean_sound_speed_km_per_s": 3.4, "debye_temperature_K": 404, "minimum_lattice_thermal_conductivity_W_per_m_K": 1.0}, "ground_state": {"method": "r²SCAN", "program": "dft", "energy_above_hull_meV_per_atom": 10, "magnetic_order": "none"}, "run_times": {"this_property": ["r²SCAN relaxation in a fixed cell for the elastic constants, 5 runs (28 atoms, 48 k-points): from 11 s (1 step) to 40 s (6 steps) on 16 vCPUs (AMD EPYC), summing to 1.9 min."]}}